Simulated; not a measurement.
{"formula": "MgGa2SnAs4", "space_group": "I-42m", "property": "point defect", "of": {"defect": "As vacancy"}, "method": {"name": "DD-RSH-CAM supercell at one k-point, with the atoms held where r²SCAN+rVV10 left them after a search in PBEsol, and corrected for its size", "program": "VASP 6.6.1, with our DFT code for the band gap and the permittivities, and pydefect 0.10.1 for the correction", "known_error": "Seven anion vacancies' levels were 0.2 eV from measured ones on average."}, "notes": ["Charges from +3 to −3 were calculated, in a supercell of 48 atoms whose images lie 10.9 Å apart. There, at one mean-value k-point, away from Γ, VASP relaxed 19 defect structures with PBEsol, and then, with r²SCAN+rVV10, the best at each charge that the defect held. A relaxation stops, often at its first step in the second functional, once it is predicted to gain under 4 meV more in the first or 8 meV in the second, and that gain is counted. One that runs out of steps may have up to 50 meV left. The size correction (after Kumagai and Oba) uses a static permittivity of 13.2 to 13.4 by axis.", "VASP then ran DD-RSH-CAM on four of the defect's structures and on the perfect cell, with the atoms held. Those are the states that were stable in r²SCAN or might become so, and the hybrid hasn't tested any other charge. The valence-band top is the perfect cell's highest level, moved by r²SCAN's step from its k-point to the true top, and the gap of 1.3 eV is DD-RSH-CAM's by our DFT code. These values leave out spin–orbit coupling, which narrows the ground state's gap by 0.10 eV. DD-RSH-CAM's share of exact exchange falls from 100% at short range to 9% at long range, which is the inverse of the crystal's electronic permittivity, and is half way between at 0.4 Å.", "The remaining notes are on the crystal's structure and ground state.", "With spin–orbit coupling a gap in r²SCAN+rVV10 is usually too narrow, so it needn't be nearer the real one than the gap without."], "caution": "The crystal's structure or ground state is in some doubt; see the notes after the results.", "structure": {"cell": {"a": 5.819, "c": 11.735}, "sites": [["Mg", "2a", 0, 0, 0], ["Ga", "4d", 0, 0.5, 0.25], ["Sn", "2b", 0, 0, 0.5], ["As", "8i", 0.2471, 0.2471, 0.1333]], "relaxed_in": "r²SCAN+rVV10", "starting_structure": "a calculated one from the Alexandria database"}, "values": {"host_band_gap_eV": 1.32, "stable_charges": [1, -1], "further_charges_may_be_stable": true, "transition_levels": [{"charges": "+1/-1", "above_valence_band_eV": 1.06, "below_conduction_band_eV": 0.25}]}, "ground_state": {"method": "r²SCAN+rVV10", "program": "our DFT code", "energy_above_hull_meV_per_atom": 24, "magnetic_order": "none"}, "notes_on_the_results": {"notes": ["As the Fermi level rises through the gap, the defect's charge goes from +1 to −1. (+1/−1) lies 1.06 eV above the valence-band top and 0.25 eV below the conduction-band bottom. It takes more than one electron at once, but there the charge 0 lies 0.01 eV higher, so near that a negative U isn't shown.", "Counting from the valence-band top, the study from r²SCAN+rVV10's energies, in HSE06's gap of 1.2 eV, has (+1/0) at 0.86 eV; (0/−1) at 0.91 eV. That puts (+1/0) 0.31 eV and (0/−1) 0.26 eV below HSE06's conduction-band bottom.", "At a charge of +1, its 2 nearest Ga (at first 2.47 Å away) move about 0.55 Å outwards, its nearest Mg (at first 2.57 Å away) moves about 0.35 Å inwards, and its nearest Sn (at first 2.60 Å away) moves about 0.5 Å inwards. At a charge of −1, its 2 nearest Ga (at first 2.47 Å away) move about 0.25 Å inwards, its nearest Mg (at first 2.57 Å away) moves about 0.65 Å inwards, and its nearest Sn (at first 2.60 Å away) moves about 0.3 Å inwards.", "The remaining notes are on the crystal's structure and ground state.", "At its size, the gap in r²SCAN+rVV10 is typically 20 to 40% too narrow, by our tests, and can be under half the real one."]}, "run_times": {"this_property": ["Our DFT code, r²SCAN DFPT permittivity and Born charges with their ground state (8 atoms, 147 k-points, further k-points of its own for the field's response): 46 s on 16 vCPUs (AMD EPYC).", "Our DFT code, RPA@r²SCAN dielectric matrix at one q-point with its ground state (8 atoms, 4 k-points, 829 empty bands, 150 eV screening cutoff): 29 s on 16 vCPUs (AMD EPYC).", "Our DFT code, DD-RSH-CAM single point (8 atoms, 75 k-points): 70 s on 16 vCPUs (Intel Xeon).", "Our DFT code, DD-RSH-CAM's screened stand-in single point with band energies (8 atoms, 75 k-points, bands at 1 k-point): 42 s on 16 vCPUs (Intel Xeon).", "Our DFT code, r²SCAN single point, 2 runs (8 atoms): 5 s (75 k-points) and 13 s (200 k-points) on 4 vCPUs (Intel Xeon).", "Our DFT code, r²SCAN single point with band energies, 3 runs (8 atoms): from 6 s (5×5×5 k-mesh, bands at 4 k-points) to 12 s (147 k-points, bands at 70 k-points) on 4 vCPUs, summing to 28 s.", "Our DFT code, HSE06 single point with band energies (8 atoms, 75 k-points, bands at 1 k-point): 58 s on 16 vCPUs (Intel Xeon).", "Our DFT code, r²SCAN DFPT Γ-point phonons, permittivity and Born charges with their ground state (8 atoms, 147 k-points, further k-points of its own for the field's response): 62 s on 16 vCPUs (AMD EPYC).", "pydefect, finite-size charge corrections, 25 runs: 2 to 3 s each on 4 vCPUs, summing to 59 s.", "Its runs, timed or not, include those on the perfect crystal, and the semilocal search for the defect's structures."]}}